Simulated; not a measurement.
{"kind": "a ferroelectric domain wall's energy and its barrier to moving", "material": "AlN", "phase": "wurtzite (P6₃mc), whose non-polar parent has flat hexagonal layers. That phase is assumed, and needn't be the stable one, nor switch in practice", "condition": "a bulk crystal strained across its polar axis, by −2% in both directions, with c relaxed, as in a film", "wall": "180° wall on (10-10), the zigzag inversion boundary IDB*", "method": "Plane-wave PAW DFT at 0 K, with no applied field and no zero-point energy, in our DFT code, whose builds are named with the runs below. The main method is r²SCAN+rVV10, on whose forces the structures were relaxed. The periodic cell has 36 sites and two walls, and is 24 Å long. Its first two vectors are the single domain's, and its third was free, under that domain's own stress, so that the energies are enthalpies. The two domains were joined at a plane and relaxed, from 3 starts. The learned potential PET-MAD then relaxed 15 shaken or shifted copies of one wall, and found no other low form that passed our tests. The step is a climbing elastic band of 7 images, on which one wall moves by 2.63 Å to its next like place, everywhere at once. PET-MAD relaxed 4 starting paths, and DFT 2 of them, with steps that the potential proposed. All that was done again in r²SCAN and PBEsol, each from its own relaxed crystal. The values in LDA and HSE06 are single points on the main method's structures, stretched to each one's own lattice, which tend to agree better than separate relaxations would. Our DFT code's energies are on a 4×6×1 k-mesh through Γ, where the relaxations had it shifted, at a cutoff of 540 eV (510 in HSE06). Its search for lower electronic states was on for each of those points, which were closed shells, without spin. A real wall moves far more easily, by small nuclei and with the help of heat.", "numerical_checks": "In a few early wurtzites and PbTiO₃, VASP's wall energies and barriers on the same structures lay within 3% of these. In 19 walls a search three times as wide changed no energy by over 0.1%, and lowered no barrier by over 3.4 mJ/m² (7%). In short cells of 17 wurtzites and PbTiO₃ the RPA's wall energies lay 3 to 14% over r²SCAN's, and its barriers within 9%. In AgI, CuI and CuBr its energies were 25 to 290% higher, and its barriers up to 41%. In nine fluorites its energies lay within 3%, but for the Pbca wall's, which were about 10 mJ/m² (35 to 71%) lower, and its barriers were up to 54% higher. In longer cells GaN's values moved by under 1%, and the energy and barrier of PbTiO₃'s 90° wall by 1.5 and 11%.", "series": ["The 180° wall on (10-10), the zigzag inversion boundary IDB*, in bulk AlN that is strained across its polar axis, changing the biaxial strain"], "lab_check": "No measured barrier or binding energy was found, nor any directly measured wall energy, so those are unchecked. The main method met five of six marks on walls' structure and gap, which were set beforehand. At GaN's (10-10) wall one domain's Ga layers lie 7.5 pm along c from the other's N layers, against a measured 8 ± 1 (7% less), and the wall expands by 4.7 pm, against 0 ± 4, which is the miss (1.7% of the planes' spacing; Labat et al., doi:10.1021/acsnano.5b03857). That plane is lower than (11-20), as is seen. The gap there is unchanged within 0.4%, where luminescence suggests a fall of 0.55% (arXiv:1607.04036). That met its mark only barely, so small changes of a gap shouldn't be trusted. In GaN with 31% Sc, the steps between facing columns are 2% larger for the metals, and 15% smaller for N, than those imaged in a film that its authors modelled at that share (arXiv:2312.08645).", "wall_energy_mJ_per_m2": {"r²SCAN+rVV10": 281.2, "r²SCAN": 267.1, "PBEsol": 277.8, "LDA": 292.8, "HSE06": 271.3}, "barrier_to_one_step_mJ_per_m2": {"r²SCAN+rVV10": 662.3, "r²SCAN": 658.4, "PBEsol": 613.9, "LDA": 647.9, "HSE06": 654.7}, "agreement": "The methods agree on the sign of the wall's energy, and span 9% of the largest value. The methods agree on the sign of the barrier, and span 7% of the largest value.", "frame": "The wall lies in the xy plane, with the domain A above it and B below, and a step moves it upwards, so that B grows. From the non-polar parent, A's cations are shifted against its anions towards +x, and B's towards −x, and at a 90° wall both towards +z as well. A row is a line of atoms along x.", "in_r²SCAN+rVV10": {"single_domain": {"lattice_Å": {"a": 3.042, "c": 5.026}, "tensile_stress_GPa": {"a": -10.6, "c": 0.0}, "change_of_polarisation_as_the_wall_passes_by_Berry_phases_µC_per_cm2": 289.3}, "expansion_across_the_wall_pm": 2, "offset_of_A's_cation_lattice_from_B's_along_x_and_y_pm": [72, 0], "rows_across_the_wall": {"columns": "element, height above the wall (Å), shift along x (Å) from the middle of its three anions in the basal plane and the two along c", "rows": ["Al -4.4 -0.621", "Al -3.5 -0.627", "Al -1.8 -0.626", "Al -0.9 -0.509", "Al 0.9 0.509", "Al 1.8 0.626", "Al 3.5 0.627", "Al 4.4 0.620", "Al 6.1 0.622"]}, "bonds_and_charges": {"about": "An ion's neighbours are the counter-ions within 1.27 times the mean of its three shortest bonds.", "in_a_domain": {"Al": {"ions_by_number_of_neighbours": {"4": 2}, "shortest_mean_longest_bond_Å": [1.863, 1.87, 1.891], "least_and_most_Bader_charge": [2.5, 2.5]}, "N": {"least_and_most_Bader_charge": [-2.5, -2.5]}}, "within_2.9_Å_of_the_wall": {"Al": {"ions_by_number_of_neighbours": {"4": 4}, "shortest_mean_longest_bond_Å": [1.843, 1.861, 1.909], "least_and_most_Bader_charge": [2.5, 2.51]}, "N": {"least_and_most_Bader_charge": [-2.51, -2.5]}}, "the_same_at_the_top_of_the_step": {"Al": {"ions_by_number_of_neighbours": {"3": 1, "4": 4}, "shortest_mean_longest_bond_Å": [1.809, 1.854, 1.948], "least_and_most_Bader_charge": [2.5, 2.51]}, "N": {"least_and_most_Bader_charge": [-2.52, -2.48]}}}, "step": {"wall's_area_in_the_cell_Å2": 15.3, "images'_energies_meV": [0, 4, 323, 632, 546, 552, 632, 309, 0], "share_of_the_step's_dipole_by_formal_charges": [0.0, 0.0, 0.14, 0.32, 0.45, 0.56, 0.68, 0.87, 1.0], "furthest_move": "Al, by 0.70 Å", "order": "The cell's 2 moving rows go one after another.", "field_that_would_tilt_every_image_below_the_start_to_first_order_MV_per_cm": 32.0}}, "in_r²SCAN": {"lattice_Å": {"a": 3.045, "c": 5.031}, "tensile_stress_GPa": {"a": -10.6, "c": 0.0}, "change_of_polarisation_as_the_wall_passes_by_Berry_phases_µC_per_cm2": 288.5}, "in_PBEsol": {"lattice_Å": {"a": 3.051, "c": 5.04}, "tensile_stress_GPa": {"a": -9.8, "c": 0.0}, "change_of_polarisation_as_the_wall_passes_by_Berry_phases_µC_per_cm2": 287.4}, "band_edges": {"about": "On the k-mesh, with the potentials lined up in the middles of the domains.", "r²SCAN+rVV10": {"gap_of_a_single_domain_eV": 5.264, "gap_of_the_cell_with_walls_eV": 5.185, "shifts_of_its_valence_and_conduction_edges_eV": [0.05, -0.03]}, "HSE06": {"gap_of_a_single_domain_eV": 6.022, "gap_of_the_cell_with_walls_eV": 5.929, "shifts_of_its_valence_and_conduction_edges_eV": [0.06, -0.03]}}, "structure_in_r²SCAN+rVV10": {"about": "The atoms within 5.5 Å of the plane where the domains were joined, in Å.", "cell": [[5.026, 0.0, 0.0], [0.0, 3.042, 0.0], [0.0, 1.521, 23.757]], "atoms": ["Al -0.449 1.521 -4.396", "N 2.685 1.521 -4.397", "Al 2.060 0.000 -3.526", "N 0.172 0.000 -3.521", "Al -0.454 0.000 -1.757", "N 2.695 0.000 -1.767", "Al 2.073 1.521 -0.922", "N 0.164 1.521 -0.918", "Al 0.259 1.521 0.932", "N 2.168 1.521 0.928", "Al 2.786 3.042 1.767", "N -0.362 3.042 1.777", "Al 0.272 3.042 3.535", "N 2.160 3.042 3.530", "Al 2.781 1.521 4.406", "N -0.353 1.521 4.407"]}, "run_times": ["r²SCAN+rVV10 relaxation of the unit cell in our DFT code, with starts or steps proposed by the learned potential PET-MAD, and its Berry phases, 2 runs (4 atoms): 26 to 32 s each on 8 vCPUs (AMD EPYC).", "r²SCAN+rVV10 relaxations and elastic bands of a clean wall in our DFT code, with starts or steps proposed by the learned potential PET-MAD (36 atoms): 352 s on 8 vCPUs (AMD EPYC).", "r²SCAN+rVV10 single points in our DFT code, with a search for lower electronic states (36 atoms): 25 s on 8 vCPUs (AMD EPYC).", "LDA relaxation of the unit cell in our DFT code, with starts or steps proposed by the learned potential PET-MAD, and its Berry phases, 2 runs (4 atoms): 17 to 25 s each on 8 vCPUs (AMD EPYC).", "LDA single points in our DFT code, with a search for lower electronic states (36 atoms): 13 s on 8 vCPUs (AMD EPYC).", "HSE06 relaxation of the unit cell in our DFT code, with starts or steps proposed by the learned potential PET-MAD, 2 runs (4 atoms): 19 to 24 s each on 8 vCPUs (AMD EPYC).", "HSE06 single points in our DFT code, with a search for lower electronic states (36 atoms): 17 s on one H100.", "r²SCAN relaxation of the unit cell in our DFT code, with starts or steps proposed by the learned potential PET-MAD, and its Berry phases, 2 runs (4 atoms): 22 to 27 s each on 8 vCPUs (AMD EPYC).", "r²SCAN relaxations and elastic bands of a clean wall in our DFT code, with starts or steps proposed by the learned potential PET-MAD (36 atoms): 241 s on 8 vCPUs (AMD EPYC).", "r²SCAN single points in our DFT code, with a search for lower electronic states (36 atoms): 25 s on 8 vCPUs (AMD EPYC).", "PBEsol relaxation of the unit cell in our DFT code, with starts or steps proposed by the learned potential PET-MAD, and its Berry phases, 2 runs (4 atoms): 20 to 27 s each on 8 vCPUs (AMD EPYC).", "PBEsol relaxations and elastic bands of a clean wall in our DFT code, with starts or steps proposed by the learned potential PET-MAD (36 atoms): 199 s on 8 vCPUs (AMD EPYC).", "PBEsol single points in our DFT code, with a search for lower electronic states (36 atoms): 14 s on 8 vCPUs (AMD EPYC)."]}